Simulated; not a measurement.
{"formula": "BeSe", "space_group": "P6_3mc", "property": "point defect", "of": {"defect": "Mn on Be's site"}, "method": {"name": "HSE06 supercell at one k-point, with the atoms held where r²SCAN left them after a search in PBEsol, and corrected for its size", "program": "VASP 6.6.1, with our DFT code for the band gap and the permittivities, and pydefect 0.10.1 for the correction", "known_error": "Twelve levels of V to Ni in five semiconductors, none an oxide or halide, lay 0.2 eV too near the valence band on average and up to 0.75."}, "notes": ["Charges from +3 to −3 were calculated, in a supercell of 56 atoms whose images lie 9.6 Å apart. There, at one mean-value k-point, away from Γ, VASP relaxed 39 defect structures with PBEsol, and then, with r²SCAN, the best at each charge that the defect held. A relaxation stops, often at its first step in the second functional, once it is predicted to gain under 4 meV more in the first or 8 meV in the second, and that gain is counted. One that runs out of steps may have up to 50 meV left. The size correction (after Kumagai and Oba) uses a static permittivity of 7.3 to 7.7 by axis.", "Where Mn has a partly filled d or f shell, its levels are less sure, since its structures and spins come from semilocal functionals, and a hybrid too can misplace such a shell.", "Only the nearest neighbours are listed, so longer bonds may be left out.", "The remaining notes are on the crystal's structure and ground state.", "The gap in r²SCAN is typically 20 to 30% too narrow, by our tests."], "caution": "Some of these results are doubtful; see the notes after them.", "values": {"host_band_gap_eV": 4.12, "stable_charges": [0, -1], "transition_levels": [{"charges": "0/-1", "above_valence_band_eV": 3.93, "below_conduction_band_eV": 0.19}]}, "structure": {"cell": {"a": 3.64, "c": 6.004}, "sites": [["Be", "2b", "1/3", "2/3", 0], ["Se", "2b", "1/3", "2/3", 0.3738]], "relaxed_in": "r²SCAN", "starting_structure": "a calculated one from the Alexandria database"}, "ground_state": {"method": "r²SCAN", "program": "our DFT code", "energy_above_hull_meV_per_atom": 7, "magnetic_order": "none"}, "notes_on_the_results": {"notes": ["VASP then ran HSE06 on three of the defect's structures and on the perfect cell, with the atoms held. Those are the states that were stable in r²SCAN or might become so, with any other spin that lay lowest in PBEsol but that neither of the two could hold, and the hybrid hasn't tested any other charge. The valence-band top is the perfect cell's highest level, moved by r²SCAN's step from its k-point to the true top, and the gap of 4.1 eV is HSE06's by our DFT code.", "As the Fermi level rises through the gap, the defect's charge goes from 0 to −1. (0/−1) lies 3.93 eV above the valence-band top and 0.19 eV below the conduction-band bottom. No positive state was found to be stable in the gap (though the crossing (+1/0) lies only 0.13 eV inside the valence band).", "Counting from the valence-band top, the study from r²SCAN's energies, in the same gap, has (0/−1) at 3.73 eV.", "At a charge of 0, with five unpaired electrons and 97% of the atoms' spin on one Mn, it has 4 Se at 2.47 Å, where Be had 4 Se at 2.24 Å. At a charge of −1, with four unpaired electrons and 98% of the atoms' spin on one Mn, it has 4 Se at 2.45 Å, where Be had 4 Se at 2.24 Å.", "HSE06 often makes so wide a gap too narrow, by a few tenths of an eV or, in the widest, by over 2 eV, so levels may lie further from one edge or both than is given, and one just inside the true gap may be missed.", "The remaining notes are on the crystal's structure and ground state.", "The crystal lies 7 meV per atom above another structure of this formula, one from the Materials Project in space group F-43m."]}, "run_times": {"this_property": ["Our DFT code, r²SCAN single point (4 atoms, 196 k-points): 4 s on 4 vCPUs (Intel Xeon).", "Our DFT code, HSE06 single point with band energies (4 atoms, 75 k-points, bands at 4 k-points): 7 s on 16 vCPUs (AMD EPYC).", "Our DFT code, r²SCAN single point with band energies (4 atoms, 320 k-points, bands at 4 k-points): 4 s on 4 vCPUs (Intel Xeon).", "Our DFT code, r²SCAN DFPT Γ-point phonons, permittivity and Born charges with their ground state (4 atoms, 196 k-points, further k-points of its own for the field's response): 19 s on 4 vCPUs (AMD EPYC).", "pydefect, finite-size charge corrections, 43 runs: 1 to 4 s each on 4 vCPUs, summing to 89 s.", "Its runs, timed or not, include those on the perfect crystal, and the semilocal search for the defect's structures."]}}